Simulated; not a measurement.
{"material": "amorphous Si₀.₆Zn₀.₄O₀.₉₇N₀.₄₂ on GaN", "family": "amorphous insulators on GaN and silicon carbide", "design": {"channel": "GaN", "host": "Si", "guest": "Zn", "share": 0.4, "nitrogen": 0.3}, "what": "one cell of amorphous Si₀.₆Zn₀.₄O₀.₉₇N₀.₄₂", "formula": "Zn21N22O52Si32", "method": "Quenched from the melt with the learned potential PET-MAD, which also gave the vibrations, and relaxed with its cell in r²SCAN (our DFT code). The gap with vibrations is from one snapshot, so its difference from the gap at rest is noisy. A gap is at Γ. It passes over one filled level for every 20 anions, and up to as many empty ones that are spread over fewer than ten atoms. The optical permittivity is from r²SCAN in VASP.", "check_against_measurements": {"summary": "Barriers for holes were compared with 18 photoemission values from three groups, mostly of simple oxides on GaN. A change of insulator within one group's values was 0.63 eV off, against 1.03 eV for predicting no change, but among the metal oxides alone it was hardly better than predicting no change. Barriers for electrons failed the same check (1.6 eV off, no better than no change), and oxynitrides, the interface's own dipole and the other properties are unchecked.", "properties": {"barrier for holes": {"bar": "missed, with an error in a change of 0.63 eV, where 0.5 was allowed and predicting no change gives 1.03", "least_change_taken_as_resolved": "0.65 eV"}}, "failed": {"barrier for electrons": "an error in a change of 1.63 eV, against a bar of 0.50 and 1.60 for predicting no change"}}, "known_limit": "Against 12 measured cases on GaN and SiC, ten of this method's conduction edges were within about 0.8 eV, as often high as low. MgO's was about 3 eV too low, and that of an oxide of Al and Ti 1.5 eV too high. So a change in the barrier for electrons between insulators was no better than predicting none.", "caveats": ["By our own rule, a cell is partly crystallised if its cations' strongest Bragg peak is over half a perfect crystal's. Glassy ones have 0.15 to 0.4 of it, and some lie between.", "The hybrid's gaps of these glasses can miss those of real films by about 2 eV either way. Silica's is 9.9 eV against a measured 8.9 (Afanas'ev and Stesmans, 2000), and MgO's barriers on GaN are 2.3 eV for holes and 0.1 for electrons, against a measured 1.2 and 2.8 (Supardan and colleagues, 2019)."], "quench_ps": 15.0, "partly_crystallised": false, "density_g_cm3": 3.242, "optical_permittivity_zz": 2.926, "gap_ev": {"r2scan": 2.95, "hse06": 4.017, "dielectric_dependent_pbe0": 5.57, "dielectric_dependent_pbe0_with_vibrations": 5.417}, "cations": {"Si": {"anions_around": 4.0, "median_bond_angstrom": 1.651}, "Zn": {"anions_around": 3.381, "median_bond_angstrom": 1.974}}, "largest_force_left_ev_angstrom": 0.025, "structure_from_learned_potential": {"lattice_angstrom": [[12.066, 0.0, 0.0], [0.0, 12.066, 0.0], [0.0, 0.0, 12.066]], "sites_fractional": [["Si", 0.7683, 0.9554, 0.6407], ["N", 0.7748, 0.7055, 0.8339], ["O", 0.4188, 0.6671, 0.4544], ["Zn", 0.9729, 0.991, 0.9669], ["Si", 0.4397, 0.9378, 0.0119], ["Si", 0.0143, 0.4558, 0.2688], ["O", 0.4923, 0.9468, 0.8863], ["Si", 0.2253, 0.9325, 0.1163], ["O", 0.1086, 0.3769, 0.3326], ["O", 0.7407, 0.0845, 0.6171], ["N", 0.0931, 0.9866, 0.1158], ["N", 0.968, 0.7514, 0.715], ["Zn", 0.925, 0.2591, 0.3694], ["N", 0.5952, 0.2088, 0.0873], ["Si", 0.4391, 0.3248, 0.8328], ["N", 0.6741, 0.9011, 0.743], ["Si", 0.0223, 0.2407, 0.604], ["N", 0.8442, 0.2096, 0.246], ["N", 0.3664, 0.6816, 0.243], ["O", 0.218, 0.687, 0.8646], ["O", 0.5523, 0.0851, 0.7117], ["Si", 0.3556, 0.7468, 0.3683], ["Zn", 0.8646, 0.6257, 0.3407], ["O", 0.7275, 0.0372, 0.1269], ["O", 0.4137, 0.0914, 0.3806], ["N", 0.0422, 0.5917, 0.2769], ["O", 0.506, 0.2188, 0.8819], ["O", 0.9818, 0.375, 0.9244], ["Zn", 0.174, 0.1365, 0.4573], ["Si", 0.2615, 0.6039, 0.7745], ["O", 0.9111, 0.1211, 0.0477], ["O", 0.4347, 0.8094, 0.0506], ["Zn", 0.3595, 0.3452, 0.3243], ["Zn", 0.3348, 0.2692, 0.5836], ["Zn", 0.1313, 0.6192, 0.4042], ["N", 0.0048, 0.1746, 0.4769], ["Si", 0.1254, 0.08, 0.7758], ["Si", 0.0041, 0.9177, 0.2117], ["O", 0.7495, 0.4785, 0.8121], ["O", 0.9221, 0.8678, 0.8985], ["Si", 0.5, 0.5455, 0.7568], ["O", 0.9754, 0.8004, 0.1561], ["N", 0.232, 0.9921, 0.4473], ["Si", 0.1446, 0.8837, 0.4335], ["Si", 0.9102, 0.7463, 0.8514], ["Si", 0.0108, 0.8821, 0.6769], ["O", 0.5089, 0.284, 0.333], ["O", 0.6622, 0.0764, 0.9013], ["Si", 0.6706, 0.3634, 0.7952], ["N", 0.2187, 0.7625, 0.4131], ["Si", 0.8404, 0.1012, 0.1629], ["O", 0.6706, 0.706, 0.4135], ["Zn", 0.1888, 0.7329, 0.5787], ["O", 0.382, 0.2965, 0.7171], ["O", 0.5136, 0.0009, 0.1041], ["N", 0.089, 0.369, 0.5696], ["N", 0.0814, 0.6079, 0.5598], ["Zn", 0.1081, 0.7038, 0.1899], ["O", 0.1577, 0.4863, 0.0151], ["Si", 0.7515, 0.7484, 0.5089], ["O", 0.9532, 0.527, 0.6908], ["Si", 0.6699, 0.755, 0.7517], ["O", 0.3099, 0.98, 0.019], ["O", 0.9004, 0.0017, 0.2341], ["O", 0.2468, 0.4929, 0.4538], ["Si", 0.6861, 0.5604, 0.1442], ["Si", 0.4348, 0.5687, 0.1869], ["O", 0.0797, 0.8604, 0.5586], ["Zn", 0.3127, 0.447, 0.0491], ["Si", 0.6303, 0.1607, 0.6302], ["O", 0.1408, 0.2692, 0.0379], ["O", 0.4984, 0.54, 0.6211], ["Zn", 0.5644, 0.6402, 0.5059], ["O", 0.6739, 0.4269, 0.166], ["N", 0.7979, 0.6187, 0.1968], ["O", 0.1039, 0.9491, 0.747], ["O", 0.1167, 0.1584, 0.6632], ["N", 0.3991, 0.4313, 0.1922], ["O", 0.6642, 0.2819, 0.6848], ["N", 0.5827, 0.6497, 0.8065], ["O", 0.3765, 0.6046, 0.0599], ["O", 0.9015, 0.9605, 0.6672], ["O", 0.8996, 0.4219, 0.3328], ["Zn", 0.5371, 0.3351, 0.169], ["Si", 0.3383, 0.9837, 0.3557], ["N", 0.9557, 0.6433, 0.9406], ["Zn", 0.2508, 0.2192, 0.9256], ["Zn", 0.3528, 0.5586, 0.5513], ["Zn", 0.9211, 0.5076, 0.8535], ["O", 0.1719, 0.5032, 0.7413], ["O", 0.0271, 0.1123, 0.8639], ["O", 0.3441, 0.3459, 0.9278], ["Zn", 0.8901, 0.6758, 0.088], ["Zn", 0.968, 0.0356, 0.4084], ["O", 0.001, 0.4036, 0.1427], ["O", 0.3758, 0.5427, 0.8088], ["O", 0.6035, 0.0947, 0.2896], ["O", 0.7126, 0.2856, 0.8984], ["O", 0.5738, 0.172, 0.5082], ["O", 0.9259, 0.2674, 0.6904], ["O", 0.7622, 0.8837, 0.5266], ["O", 0.2428, 0.103, 0.8306], ["Zn", 0.7926, 0.3472, 0.2114], ["Si", 0.62, 0.1968, 0.951], ["Si", 0.0808, 0.4922, 0.6414], ["O", 0.2991, 0.6676, 0.6618], ["N", 0.8709, 0.6765, 0.5028], ["Zn", 0.112, 0.6387, 0.9608], ["N", 0.2674, 0.2727, 0.4459], ["Si", 0.6962, 0.5954, 0.8767], ["O", 0.6857, 0.5716, 0.0055], ["Si", 0.6059, 0.0857, 0.1541], ["Si", 0.3429, 0.7301, 0.1088], ["Si", 0.5286, 0.1606, 0.3794], ["Si", 0.9555, 0.6508, 0.61], ["N", 0.0399, 0.9083, 0.3471], ["N", 0.5435, 0.4216, 0.8147], ["O", 0.5638, 0.6018, 0.1863], ["O", 0.6793, 0.7144, 0.623], ["O", 0.4108, 0.8704, 0.3689], ["Si", 0.5924, 0.001, 0.8125], ["N", 0.2154, 0.7889, 0.1072], ["Zn", 0.9376, 0.2413, 0.8447], ["O", 0.2879, 0.9766, 0.2294], ["Si", 0.0694, 0.3861, 0.0281], ["Si", 0.1733, 0.3788, 0.4524], ["Zn", 0.0697, 0.1407, 0.0889]]}, "structure_after_r2scan": {"lattice_angstrom": [[12.422, -0.253, 0.124], [-0.253, 11.971, -0.242], [0.124, -0.242, 11.763]], "sites_fractional": [["Si", 0.7727, 0.9525, 0.6384], ["N", 0.7708, 0.7108, 0.8446], ["O", 0.4178, 0.6895, 0.463], ["Zn", 0.9929, 0.987, 0.9719], ["Si", 0.4407, 0.9338, 0.0049], ["Si", 0.0148, 0.4538, 0.2703], ["O", 0.4919, 0.9419, 0.8755], ["Si", 0.2328, 0.942, 0.1207], ["O", 0.1059, 0.3797, 0.3325], ["O", 0.7457, 0.0798, 0.6109], ["N", 0.1017, 0.9915, 0.1146], ["N", 0.96, 0.7493, 0.7141], ["Zn", 0.9231, 0.2581, 0.3739], ["N", 0.5944, 0.207, 0.0915], ["Si", 0.4387, 0.318, 0.824], ["N", 0.6778, 0.8999, 0.7417], ["Si", 0.0251, 0.2395, 0.6053], ["N", 0.8341, 0.208, 0.2551], ["N", 0.3695, 0.6835, 0.2448], ["O", 0.2282, 0.6851, 0.8889], ["O", 0.5585, 0.078, 0.7033], ["Si", 0.3534, 0.7563, 0.3711], ["Zn", 0.8723, 0.6139, 0.3378], ["O", 0.7282, 0.0366, 0.1275], ["O", 0.4122, 0.1014, 0.4058], ["N", 0.0429, 0.5922, 0.2737], ["O", 0.5012, 0.2194, 0.8833], ["O", 0.9837, 0.3734, 0.9218], ["Zn", 0.1641, 0.1385, 0.4484], ["Si", 0.2644, 0.6097, 0.783], ["O", 0.9186, 0.1185, 0.053], ["O", 0.4303, 0.805, 0.0403], ["Zn", 0.359, 0.3427, 0.3197], ["Zn", 0.3341, 0.2587, 0.5696], ["Zn", 0.1346, 0.6192, 0.4018], ["N", 0.0045, 0.1726, 0.4738], ["Si", 0.1286, 0.0781, 0.7713], ["Si", 0.0091, 0.9189, 0.2071], ["O", 0.7446, 0.4831, 0.8076], ["O", 0.9244, 0.8687, 0.9024], ["Si", 0.4979, 0.5463, 0.7529], ["O", 0.9832, 0.8, 0.144], ["N", 0.2266, 0.9972, 0.4539], ["Si", 0.1421, 0.8844, 0.4332], ["Si", 0.9062, 0.7447, 0.8539], ["Si", 0.0031, 0.8802, 0.6755], ["O", 0.5056, 0.2874, 0.3388], ["O", 0.6578, 0.0834, 0.8967], ["Si", 0.6648, 0.3673, 0.7939], ["N", 0.219, 0.7662, 0.4168], ["Si", 0.8413, 0.0977, 0.1664], ["O", 0.6749, 0.6945, 0.4117], ["Zn", 0.1866, 0.7392, 0.5863], ["O", 0.3885, 0.2762, 0.7056], ["O", 0.5207, 0.9933, 0.0964], ["N", 0.0926, 0.3689, 0.5726], ["N", 0.0812, 0.6093, 0.5611], ["Zn", 0.1085, 0.71, 0.1912], ["O", 0.1563, 0.4888, 0.0158], ["Si", 0.7573, 0.7355, 0.5082], ["O", 0.9529, 0.5216, 0.6888], ["Si", 0.6737, 0.754, 0.7562], ["O", 0.3182, 0.9806, 0.0182], ["O", 0.9059, 0.0004, 0.2334], ["O", 0.2464, 0.4991, 0.4544], ["Si", 0.6836, 0.5592, 0.1513], ["Si", 0.4355, 0.5704, 0.1851], ["O", 0.0705, 0.8557, 0.5542], ["Zn", 0.3076, 0.4469, 0.0465], ["Si", 0.6396, 0.1559, 0.626], ["O", 0.1415, 0.2722, 0.0328], ["O", 0.4921, 0.5478, 0.6137], ["Zn", 0.5588, 0.6461, 0.499], ["O", 0.6708, 0.427, 0.182], ["N", 0.7971, 0.6187, 0.1989], ["O", 0.0997, 0.9457, 0.7446], ["O", 0.1153, 0.1581, 0.6617], ["N", 0.3995, 0.4301, 0.1891], ["O", 0.6734, 0.2788, 0.6848], ["N", 0.5837, 0.649, 0.8102], ["O", 0.3769, 0.6018, 0.0584], ["O", 0.9016, 0.9618, 0.6695], ["O", 0.9022, 0.4232, 0.3386], ["Zn", 0.5342, 0.3357, 0.1726], ["Si", 0.3339, 0.9969, 0.3629], ["N", 0.951, 0.6387, 0.9346], ["Zn", 0.2498, 0.2188, 0.9196], ["Zn", 0.3497, 0.5728, 0.5523], ["Zn", 0.9109, 0.4967, 0.8522], ["O", 0.1667, 0.5137, 0.7477], ["O", 0.0381, 0.1115, 0.8687], ["O", 0.3429, 0.3471, 0.9176], ["Zn", 0.8897, 0.6716, 0.0874], ["Zn", 0.9623, 0.0286, 0.4092], ["O", 0.0003, 0.3946, 0.1431], ["O", 0.3741, 0.5444, 0.8014], ["O", 0.5921, 0.091, 0.2891], ["O", 0.6975, 0.3, 0.9047], ["O", 0.5892, 0.1759, 0.5043], ["O", 0.9299, 0.2629, 0.6949], ["O", 0.773, 0.8732, 0.5228], ["O", 0.2453, 0.0978, 0.8219], ["Zn", 0.783, 0.3444, 0.2226], ["Si", 0.6125, 0.2019, 0.9511], ["Si", 0.0805, 0.4955, 0.6443], ["O", 0.2937, 0.68, 0.6706], ["N", 0.8717, 0.6643, 0.5006], ["Zn", 0.1012, 0.6313, 0.9516], ["N", 0.2611, 0.2755, 0.4355], ["Si", 0.6918, 0.5972, 0.8805], ["O", 0.681, 0.5631, 0.0091], ["Si", 0.6083, 0.0828, 0.1514], ["Si", 0.3421, 0.7299, 0.11], ["Si", 0.5284, 0.1652, 0.3829], ["Si", 0.9544, 0.6439, 0.6074], ["N", 0.0431, 0.9063, 0.3436], ["N", 0.5389, 0.4208, 0.8027], ["O", 0.5629, 0.6015, 0.1887], ["O", 0.6884, 0.7054, 0.6261], ["O", 0.4019, 0.8841, 0.3631], ["Si", 0.5936, 0.9991, 0.8065], ["N", 0.2248, 0.7979, 0.1249], ["Zn", 0.9461, 0.2301, 0.8479], ["O", 0.2901, 0.0067, 0.2327], ["Si", 0.0698, 0.3853, 0.0257], ["Si", 0.1741, 0.3819, 0.4509], ["Zn", 0.0706, 0.147, 0.0967]]}, "run_times": ["r²SCAN and HSE06 on the channel's crystal in our DFT code (4 atoms): 11 s on 16 vCPUs (Intel Xeon).", "melt, quench and vibrations of the glass with PET-MAD, 6 runs (127 atoms): 2,992 to 5,861 s each on 4 vCPUs (AMD EPYC).", "r²SCAN relaxation of the glass in our DFT code, 6 runs (127 atoms): 244 to 773 s each on 16 vCPUs (AMD EPYC, Intel Xeon).", "levels of the glass in our DFT code, once with HSE06 and twice with dielectric-dependent PBE0, 6 runs (127 atoms): 293 to 656 s each on 16 vCPUs (AMD EPYC, Intel Xeon).", "melt and quench of the insulator on the channel with PET-MAD, 10 runs (312 atoms): 905 to 1,688 s each on 16 vCPUs (AMD EPYC, Intel Xeon).", "r²SCAN relaxation of the stack in our DFT code, 10 runs (402 atoms): 441 to 1,373 s each on 16 vCPUs (AMD EPYC, Intel Xeon)."]}